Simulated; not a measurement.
{"material": "amorphous Ge₅Te₅₂Se₄₃", "nominal_atomic_percent": {"Ge": 5.0, "Se": 43.0, "Te": 52.0}, "how_its_cells_were_made": "A learned potential (a NEP) cooled 6 melts of about 100 atoms (starting temperature 1200 K) at 0.7 K/ps, under 0.3 GPa, and another, PET-MAD, annealed them. VASP, in r²SCAN+rVV10 without spin, then relaxed each glass's atoms and volume at 0 K. The melts were cooled under a load, which was chosen to bring six trial glasses near their measured densities. So fast a quench leaves more disorder than a real glass has, and the composition may really crystallise or unmix.", "cell": "Number 2 of 6. One cell's values scatter about the glass's.", "atoms_in_the_cell": {"Ge": 5, "Se": 43, "Te": 52}, "structure": {"method": "A learned potential's quench, last relaxed in r²SCAN+rVV10 by our DFT code.", "cubic_cell_side_angstrom": 14.935, "positions_angstrom": {"Ge": [[3.48, 7.49, 4.62], [8.74, 8.9, 7.64], [0.85, 6.69, 12.65], [14.19, 9.96, 11.57], [7.72, 4.77, 1.77]], "Se": [[13.35, 0.61, 1.11], [3.98, 4.25, 5.65], [13.41, 1.55, 13.86], [4.31, 7.51, 12.75], [13.94, 6.89, 1.22], [13.77, 11.61, 13.2], [5.81, 7.91, 4.47], [9.93, 7.94, 9.48], [8.08, 13.9, 4.92], [3.4, 4.35, 0.16], [8.41, 3.25, 7.05], [7.0, 2.6, 10.4], [9.59, 12.58, 10.3], [6.15, 6.37, 0.92], [14.88, 4.66, 13.5], [1.35, 13.18, 8.86], [3.04, 5.29, 3.77], [9.94, 5.65, 2.02], [6.69, 4.38, 3.86], [2.48, 7.76, 14.12], [1.74, 2.07, 8.0], [7.76, 1.12, 12.07], [8.35, 13.76, 14.42], [8.86, 4.81, 13.31], [12.67, 10.56, 9.83], [5.53, 12.03, 8.77], [11.94, 13.66, 0.75], [12.09, 2.91, 4.16], [5.36, 5.12, 9.1], [7.93, 14.56, 7.43], [2.94, 1.5, 3.28], [12.91, 3.9, 7.48], [0.96, 11.62, 5.38], [9.37, 5.16, 8.02], [13.69, 7.77, 12.38], [2.64, 7.7, 6.79], [9.16, 7.83, 5.54], [10.58, 9.34, 12.84], [6.39, 8.48, 7.96], [10.13, 9.14, 1.83], [1.5, 9.85, 10.84], [9.32, 11.12, 7.13], [13.17, 0.78, 9.2]], "Te": [[2.11, 2.81, 13.46], [10.04, 0.51, 0.36], [7.17, 13.35, 1.78], [2.25, 8.92, 2.77], [3.74, 4.11, 10.87], [10.07, 14.75, 11.67], [7.72, 2.79, 0.03], [0.42, 1.74, 3.6], [14.45, 4.39, 4.26], [11.39, 4.76, 13.35], [4.08, 11.01, 2.78], [11.41, 5.83, 6.57], [1.93, 6.15, 10.32], [7.38, 5.17, 10.77], [11.86, 12.93, 4.2], [13.36, 13.78, 10.99], [0.22, 0.05, 12.7], [14.89, 4.41, 1.51], [2.1, 4.66, 7.31], [3.36, 14.56, 5.12], [0.07, 7.6, 5.38], [8.72, 10.85, 12.01], [4.44, 0.92, 13.45], [11.81, 10.37, 14.83], [6.47, 9.4, 14.63], [10.05, 10.22, 4.69], [5.34, 5.14, 13.58], [12.23, 12.86, 6.97], [10.12, 0.18, 4.13], [6.45, 13.82, 10.4], [14.09, 14.93, 6.97], [11.31, 3.48, 1.85], [6.05, 1.1, 1.95], [12.81, 7.08, 3.49], [7.85, 10.27, 2.0], [0.75, 13.11, 2.53], [14.03, 10.1, 6.18], [2.78, 11.47, 14.39], [2.72, 13.99, 0.64], [2.77, 11.84, 7.18], [13.7, 4.51, 9.8], [5.58, 9.77, 10.0], [4.0, 1.09, 7.37], [14.74, 10.78, 1.7], [4.0, 0.22, 10.8], [7.33, 1.92, 4.34], [12.28, 8.37, 8.52], [11.8, 3.04, 11.23], [5.36, 11.59, 13.38], [9.78, 1.17, 7.87], [2.29, 12.3, 11.07], [5.37, 10.33, 5.14]]}}, "density": {"method": "The volume that VASP's r²SCAN+rVV10 gave after the learned potential's quench.", "known_error": "It was about 4% under the measured density in 32 chalcogenide glasses and films.", "g_per_cm3": 5.18}, "thermal_conductivity": {"method": "Calculated by the harmonic theory of Allen and Feldman, in r²SCAN+rVV10 without spin, by our plane-wave PAW DFT code. That relaxed the cell's atoms again at its volume, to 0.003 eV/Å, and found its force constants by perturbation theory, at 300 eV and Γ. They were interpolated to 4×4×4 wavevectors. The long-ranged forces of the Born charges are left out in this cell, where the filled and empty levels at that k-point, which may be a defect's, lie within 0.5 eV, and the levels there are smeared by 0.05 eV. A mode's diffusivity sums its couplings to the others by the heat flux, and we gave that sum's delta function a Gaussian's standard deviation of 0.29 meV, which is four spacings of the lower half of the modes. The modes have Bose–Einstein statistics, and the structure is frozen at every temperature. Anharmonicity, the long free paths of sound waves, any electrons' heat and a film's interfaces are left out.", "known_error": "It usually reads low, and it failed its check on changes. For about 35 chalcogenide glasses and films at room temperature, it gave a median of about 0.75 of the measured value, and 0.6 to 1.15 for eight in ten. Most bulk selenides read about 0.7, as did Ge₂Sb₂Te₅, the best-measured film, while one laboratory's films and two Te-rich glasses mostly read high. It followed the changes among bulk Ge–Ga–Se glasses, but among like tellurides it did worse than assuming none. Other temperatures are unchecked, and many such glasses soften or crystallise below 600 K.", "at_300_k_w_per_m_k": 0.13, "along_x_y_and_z_at_300_k_w_per_m_k": [0.128, 0.127, 0.136], "by_temperature_w_per_m_k": {"100 K": 0.123, "150 K": 0.127, "200 K": 0.129, "250 K": 0.13, "300 K": 0.13, "400 K": 0.131, "500 K": 0.131, "600 K": 0.131}}, "run_times": ["r²SCAN+rVV10 relaxation, perturbation theory and Allen–Feldman sums in our DFT code (100 atoms): 3,174 s on 16 vCPUs (AMD EPYC)."]}